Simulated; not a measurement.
{"formula": "Cu2OF2", "space_group": "Ibam", "property": "orbital make-up of the electronic states", "method": {"name": "r²SCAN+U (U = 3 eV on Cu), with Löwdin's projections of the states", "program": "our DFT code", "known_error": "In our tests on eleven compounds of Cr to Ni, VASP's U, which acts on other orbitals than our DFT code's, gave the d states 1 to 9 points more of the valence edge, in one made the lowest empty state another band's, and moved the d states' centre up by up to 0.4 eV and the anion's p down by up to 0.6 in the five where those were compared, while another choice of orbitals often changes a share by 10 to 60% of itself."}, "notes": ["Our DFT code projects the states on free atoms' orbitals, made orthogonal by Löwdin's method, and our own script averages over energy, so counts and shares are approximate.", "A shell's centre is the mean energy of the middle 80% of its filled states, over all its element's atoms, and its marks are the means around their 10% and 90% points. Its count includes its share of the bonds, so a formally empty shell has one too.", "What a shell has below the lowest energy that is counted, as in the 2s bands of N, O and F, is left out, so its count can be short.", "Energies are from the valence-band top, and states are counted down to −12 eV. A shell may have gaps between its marks, so its centre is a mean and needn't be a level. Weight in a distant band can pull a mark far out, and the centre too.", "The U lowers the filled states of the shell that it acts on and raises the empty ones, so these figures depend on its size.", "The shares of the highest filled and the lowest empty state are means over any states that are degenerate with them. Those within 0.3 eV can differ, since a flatter band nearby can outweigh that state.", "The rest of the states lies in shells that aren't named, such as most elements' outer s, or in no orbital, as between the atoms. Most metals' empty p shells aren't projected on, so their neighbours' counts and shares take in part of that weight.", "The remaining notes are on the crystal's structure and ground state.", "In our tests on five chlorides and bromides, the gap in r²SCAN with a U was up to 1.5 eV too narrow. We have tested no fluoride, whose gap may be several eV too narrow.", "r²SCAN+U can choose the wrong magnetic order, or give one to a crystal that really has none."], "caution": "The crystal's structure or ground state is in some doubt; see the notes after the results.", "structure": {"cell": {"a": 4.991, "b": 8.763, "c": 5.116}, "sites": [["Cu", "8j", 0.215, 0.1051, 0], ["O", "4a", 0, 0, 0.25], ["F", "8j", 0.0907, 0.3356, 0]], "relaxed_in": "r²SCAN+U (U = 3 eV on Cu)", "starting_structure": "a calculated one from the Open Quantum Materials Database"}, "values": {"filled_shells": {"Cu 3d": {"electrons_per_atom": 9.2, "centre_eV": -3.02, "lower_mark_eV": -5.3, "upper_mark_eV": -0.9}, "O 2p": {"electrons_per_atom": 5.1, "centre_eV": -3.03, "lower_mark_eV": -5.9, "upper_mark_eV": -0.4}, "F 2p": {"electrons_per_atom": 5.7, "centre_eV": -3.2, "lower_mark_eV": -5.1, "upper_mark_eV": -1.1}}, "shares_within_0.3_eV_of_the_valence_band_top_percent": {"Cu 3d": 46, "F 2p": 26, "O 2p": 25, "the rest": 3}, "shares_within_0.3_eV_of_the_conduction_band_bottom_percent": {"Cu 3d": 73, "O 2p": 20, "F 2p": 4, "the rest": 3}, "shares_of_the_highest_filled_state_percent": {"Cu 3d": 47, "F 2p": 28, "O 2p": 21, "the rest": 3}, "shares_of_the_lowest_empty_state_percent": {"Cu 3d": 72, "O 2p": 20, "F 2p": 5, "the rest": 3}}, "ground_state": {"method": "r²SCAN+U", "program": "our DFT code", "energy_above_hull_meV_per_atom": 212, "magnetic_order": "antiferromagnetic"}, "notes_on_the_results": {"notes": ["The remaining notes are on the crystal's structure and ground state.", "Started from a learned potential's guess instead, DFT relaxes the crystal into another form, with space group Ibam and 11.01 Å³ per atom, which is 195 meV per atom lower.", "The crystal lies 212 meV per atom above another structure of this formula, one from our own calculations in space group C2/c.", "The electrons with a U may settle in several states, and this is the lowest that a search found in this cell."]}, "run_times": {"this_property": ["Our DFT code, r²SCAN+U single point with density of states (10 atoms, 6×6×6 k-mesh, 13×13×13 k-mesh for the density of states, spin-polarised): 35 s on 16 vCPUs (AMD EPYC)."]}}